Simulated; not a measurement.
{"formula": "CaV2F12", "space_group": "P-1", "property": "relaxed structure and formation energy", "method": {"name": "r²SCAN+rVV10", "program": "dft", "known_error": "On layered crystals in our tests, it missed measured formation enthalpies by 0.08 eV per atom and volumes by 1.9% on average; but in 131 F-rich crystals, r²SCAN+rVV10, mostly without a U, made every volume smaller than the measured one, by 6% on average."}, "notes": ["A learned potential took the relaxation's first steps, and DFT finished it. No distortion of lower symmetry was looked for, except any that an order of spins or orbitals brings, so the crystal may be unstable against one.", "The hull is built from a list of measured and predicted phases of these elements, in the same method. Most of those were relaxed by a learned potential and then loosely by DFT, which in a few left the potential's cell as it was.", "In our tests the cohesive energies of 22 transition metals missed by 0.4 eV per atom on average, and a compound carries its elements' errors in proportion.", "A label such as F1 counts that element's sites, in the structure's order.", "The formation energy is relative to fcc Ca, bcc V and F₂ molecules.", "Our list of phases has no other structure of this formula, so none was compared.", "The gap of a halide in r²SCAN+rVV10 is typically 25 to 35% too narrow, by our tests."], "values": {"formation_energy_eV_per_atom": -3.236, "energy_above_hull_meV_per_atom": 0, "cohesive_energy_eV_per_atom": 4.75, "band_gap_eV": 3.6, "gap_is_direct": false, "least_direct_gap_eV": 3.62, "density_g_per_cm3": 3.1, "volume_Å3_per_atom": 13.23, "magnetic_order": "none", "dimensions_of_bonding": 2, "is_polar": false, "nearest_neighbours_Å": {"V–F": 1.71, "Ca–F": 2.25}, "neighbours": {"Ca": "6 F (4 at 2.25 and 2 at 2.26 Å) [CaF₆ octahedron, angles 84 to 96°]", "V": "6 F at 1.71 to 1.88 Å [VF₆ octahedron, angles 84 to 96°]", "F1, F4 and F6": "1 V at 1.71 to 1.73 Å", "F2, F3 and F5": "1 V at 1.83 to 1.88 Å and 1 Ca at 2.25 to 2.26 Å"}, "shortest_distances_of_other_pairs_Å": {"Ca–V": 3.81}, "lowest_mixture_of_other_formulas": [{"formula": "VF5", "space_group": "Pnma", "share_of_atoms": 0.8, "formation_energy_eV_per_atom": -2.949, "structure_is_from": "the Materials Project"}, {"formula": "CaF2", "space_group": "Fm-3m", "share_of_atoms": 0.2, "formation_energy_eV_per_atom": -4.289, "structure_is_from": "the Materials Project"}], "energy_above_that_mixture_meV_per_atom": -19}, "structure": {"cell": {"a": 4.889, "b": 5.381, "c": 8.762, "alpha": 74.69, "beta": 90.31, "gamma": 64.31}, "sites": [["Ca", "1a", 0, 0, 0], ["V", "2i", 0.244, 0.5214, 0.7226], ["F", "2i", 0.0194, 0.2654, 0.4446], ["F", "2i", -0.009, 0.7242, 0.8481], ["F", "2i", 0.0531, 0.2886, 0.7747], ["F", "2i", 0.4269, 0.7367, 0.7073], ["F", "2i", 0.5042, 0.7167, 0.0825], ["F", "2i", 0.5017, 0.2888, 0.6312]], "relaxed_in": "r²SCAN+rVV10", "before_relaxation": {"source": "a guess, made by putting other elements into another crystal's structure, and relaxing or resizing it with learned potentials", "space_group": "P-1", "cell": {"a": 5.397, "b": 5.607, "c": 9.323, "alpha": 73.84, "beta": 89.44, "gamma": 62.14}, "sites": [["Ca", "1a", 0, 0, 0], ["V", "2i", 0.2611, 0.5056, 0.7296], ["F", "2i", 0.0269, 0.2802, 0.4112], ["F", "2i", 0.0702, 0.7117, 0.858], ["F", "2i", 0.1069, 0.2724, 0.8098], ["F", "2i", 0.4221, 0.7176, 0.6821], ["F", "2i", 0.4572, 0.7216, 0.102], ["F", "2i", 0.4578, 0.2745, 0.6303]]}}, "notes_on_the_results": {"notes": ["The strongest bonds, judged by their lengths, form layers, and the shortest contact between those is F–F at 2.77 Å.", "No moments survive from a start with parallel spins.", "The band gap is indirect, from the zone-boundary point k = (0, 0, 0.5) to Γ. The least direct gap lies at the zone-boundary point k = (0, 0, 0.5). Here k is in the reciprocal axes of the conventional cell."]}, "run_times": {"relaxation_and_ground_state": ["The learned potential PET-OMat, first guess at the structure, which DFT may not use (15 atoms): 14 s on 4 vCPUs (AMD EPYC).", "r²SCAN+rVV10 single point (15 atoms, 40 k-points, spin-polarised): 12 s on 16 vCPUs (AMD EPYC).", "r²SCAN+rVV10 relaxation, 3 runs (15 atoms): from 14 s (224 k-points, 2 steps) to 1.9 min (40 k-points, 18 steps) on 16 vCPUs, summing to 2.6 min.", "r²SCAN+rVV10 single point with band energies, 2 runs (15 atoms, 60 k-points): 8 s (bands at 176 k-points) and 10 s (bands at 36 k-points) on 16 vCPUs (AMD EPYC).", "Together these used 51 vCPU-minutes."]}}